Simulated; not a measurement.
{"formula": "ZnMnGa4S8", "space_group": "C2", "property": "magnetic ordering temperature, exchange couplings and magnons", "method": {"name": "r²SCAN fit to collinear orders' energies, with a classical Monte Carlo", "program": "The DFT code and UppASD 6.0.2", "known_error": "On insulators in our tests, it came within a quarter of the measured ordering temperature for 8 of 17, and was mostly too high."}, "notes": ["These values belong to the calculated collinear order, which may well not be the real one, and another order would have others.", "The couplings are from the energies of collinear orders, with the relaxed crystal held. 10 runs were made, in cells of up to 28 atoms. The k-meshes have 18 to 27 points.", "The Curie–Weiss temperature is much rougher than an ordering temperature, and can have the wrong sign where couplings compete.", "With the same couplings, quantum spins S would have mean-field and Curie–Weiss temperatures (S + 1)/S times as large as these classical ones.", "For Cr, Mn, Fe and Ni, r²SCAN's couplings are about 1.2 to 2.2 times too strong (judging by Alaei et al., arXiv:2504.15764). Classical spins order too low, which partly hides that in the temperature.", "The remaining notes are on the crystal's structure and ground state.", "r²SCAN can choose the wrong magnetic order, or give one to a crystal that really has none."], "caution": "Some of these results are doubtful; see the notes after them.", "structure": {"cell": {"a": 7.604, "b": 10.358, "c": 7.605, "beta": 90.03}, "sites": [["Zn", "2a", 0, 0, 0], ["Mn", "2b", 0, 0.4992, 0.5], ["Ga", "2a", 0, 0.4989, 0], ["Ga", "2b", 0, 1.0004, 0.5], ["Ga", "4c", 0.2493, 0.2497, 0.7534], ["S", "4c", 0.001, 0.8708, 0.7453], ["S", "4c", 0.0039, 0.3673, 0.2401], ["S", "4c", 0.241, 0.1322, 0.4994], ["S", "4c", 0.2445, 0.6283, 0.9959]], "relaxed_in": "r²SCAN", "starting_structure": "a guess, made by putting other elements into another crystal's structure, and relaxing or resizing it with learned potentials"}, "values": {"neel_temperature_K": null}, "ground_state": {"method": "r²SCAN", "program": "dft", "energy_above_hull_meV_per_atom": 1, "magnetic_order": "antiferromagnetic"}, "notes_on_the_results": {"notes": ["The fit is too poor for any of the figures below to be given as a value. Such a misfit comes from couplings of more than two spins, from orbitals that are filled differently in different orders, or from longer couplings than could be fitted.", "They are fitted to E = −Σ J e·e over pairs of unit vectors, so a positive J favours parallel spins. There are 3 couplings, out to 7.6 Å, which take in those of longer bonds. The fit misses the energies by 0.42 meV per spin, where those energies span 6.9 meV per spin. The spins are Mn 5.0 μB, by the orders' net moments.", "The chief couplings in meV, each with the first atom's number of such neighbours and how their spins lie: Mn–Mn −0.28 (4 at 6.42 Å, half opposed), −1.63 (2 at 7.60 Å, opposed), −1.45 (2 at 7.60 Å, opposed).", "All of one atom's couplings add up to: Mn +6.14 meV. In such a sum each counts as positive where it favours this order. In the model, parallel spins lie 6.7 meV per spin above this order, with the structure held.", "Cooled in UppASD, the model ends in a spiral or canted state, 0.02 meV per spin below this order. That gain is 0.8% of the cooled state's energy. In that state the Mn–Mn pairs at 6.42 Å that are parallel in this order have a mean cosine of 0.00, and the Mn–Mn pairs at 6.42 Å that are opposed in this order have a mean cosine of −0.12. The gain is under twice what the fit misses its own energies by, so it doesn't show which state is really lower.", "In a classical Monte Carlo (UppASD) the cooled state orders at 11 K, against 24 K in mean field. That state isn't the collinear order that was calculated, but is nearly level with it and has no net moment either. In one direction its order has next to no stiffness, since its layers or chains are hardly coupled or since couplings cancel, and a lone layer or chain of such spins never quite orders. So the Monte Carlo's figure is only an estimate: the temperature at which the order spreads across the finite sample that was simulated, or across one of its layers. Whether and where the real crystal orders would depend on its anisotropy and on quantum fluctuations, which are left out. The Curie–Weiss temperature is −28 K for these classical spins.", "The remaining notes are on the crystal's structure and ground state.", "Without a U, the gap in r²SCAN of a compound with moments on an open d shell can be several times too narrow."]}, "run_times": {"this_property": ["r²SCAN single point, 10 runs (28 atoms, spin-polarised): from 11 s (18 k-points) to 21 s (20 k-points) on 16 vCPUs (AMD EPYC), summing to 2.5 min.", "UppASD, classical Heisenberg Monte Carlo temperature scan with the model's ground state and spin waves (2 spins and 8 couplings per cell, supercells of some thousands of spins): 2.2 min on 16 vCPUs (AMD EPYC).", "Together these used 75 vCPU-minutes."]}}